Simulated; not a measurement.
{"formula": "RbAlSiO4", "space_group": "Pna2_1", "property": "large polarons", "method": {"name": "r²SCAN, by Fröhlich's model and Feynman's solution of it, from the band masses, the Born charges and the vibrations at Γ", "program": "dft", "known_error": "In our tests on six simple semiconductors and halides, the electrons' coupling lay within 20% of the value that follows from measurements in five (listed by Devreese, arXiv:cond-mat/0004497) and was half of it in CuCl (whose measured phonon we took from memory), and holes, edges of d or f bands and compounds of Pb, Bi or Po weren't tested."}, "notes": ["Masses are in electron masses, at the polar phonons' energy from each band edge, and α is the Fröhlich coupling. The model leaves out short-range forces, which can trap a carrier whatever its α.", "The remaining notes are on the crystal's structure and ground state.", "The gap in r²SCAN is typically 20 to 30% too narrow, by our tests."], "caution": "Some of these results are doubtful; see the notes after them.", "structure": {"cell": {"a": 8.756, "b": 9.209, "c": 5.324}, "sites": [["Rb", "4a", 0.0011, 0.2065, 0], ["Al", "4a", 0.1875, 0.5832, 0.0196], ["Si", "4a", 0.1934, 0.416, 0.52], ["O", "4a", 0.0097, 0.415, 0.5184], ["O", "4a", 0.2423, 0.9595, 0.743], ["O", "4a", 0.2429, 0.0337, 0.2237], ["O", "4a", 0.2476, 0.7564, 0.1024]], "relaxed_in": "r²SCAN", "starting_structure": "a calculated one from the Materials Project"}, "values": {"electron_frohlich_coupling": 4.1, "electron_polaron_binding_meV": 167, "electron_polaron_mass_m_e": 1.2, "hole_frohlich_coupling": 11.8, "hole_polaron_binding_meV": null, "hole_polaron_mass_m_e": null, "mean_longitudinal_polar_phonon_meV": 38}, "ground_state": {"method": "r²SCAN", "program": "dft", "energy_above_hull_meV_per_atom": 0, "magnetic_order": "none"}, "notes_on_the_results": {"notes": ["ε∞ is 2.39 and ε₀ is 7.15, and 1/ε∞ − 1/ε₀, as a mean over directions, is 0.279. The longitudinal polar modes that screen most lie between 11 and 136 meV. One mean stands for them only roughly.", "Electrons, at Γ: the conductivity mass is 0.46, and α uses ⟨√m⟩² = 0.46. Summed over the polar modes, α is 4.10, and with a mean phonon of 38 meV the length √(ħ/2mω) is 14.6 Å. The polaron is bound by 167 meV, and its mass is 1.2.", "Holes, at Γ: the conductivity mass is 3.2, and α uses ⟨√m⟩² = 3.9. Summed over the polar modes, α is 11.84, and with a mean phonon of 38 meV the length √(ħ/2mω) is 5.0 Å. The polaron is bound by 682 meV, and its mass is 2700. With the band's anisotropy, the coupling is taken to add to the polaron's mass as α = 15.22 would in a round band. By direction and band, the masses run from about 1.7 to 16 or more, so one mass stands for them only roughly. The polaron's binding and mass count as no value, since so strongly coupled a carrier may well trap itself and hop, which a large polaron's model doesn't describe."]}, "run_times": {"this_property": ["r²SCAN DFPT Γ-point phonons, permittivity and Born charges with their ground state (28 atoms, 24 k-points, further k-points of its own for the field's response): 70 s on 16 vCPUs (AMD EPYC).", "r²SCAN single point with band energies (28 atoms, 24 k-points, bands at 56 k-points): 19 s on 16 vCPUs (AMD EPYC).", "Together these used 24 vCPU-minutes."]}}